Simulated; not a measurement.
{"formula": "Ba8IrPdAu2", "space_group": "P2/m", "property": "relaxed structure and formation energy", "method": {"name": "r²SCAN", "program": "our DFT code", "known_error": "On alloys and other crystals with few anions or none in our tests, it missed measured formation enthalpies by 0.05 eV per atom and volumes by 1.5% on average. Its competing phases and elements may have used any of our builds. Put on one zero, their energies agreed within 0.13 meV per atom in nine of ten, but about one magnetic run in fifty ended in another state."}, "notes": ["A learned potential took the relaxation's first steps, and DFT finished it. No distortion of lower symmetry was looked for, except any that an order of spins or orbitals brings, so the crystal may be unstable against one.", "The values with spin–orbit coupling rest on a further run, with no atom moved. All the others leave it out. In our tests on six compounds, our DFT code and VASP differed by 0.01 eV per atom on average in the coupling's effect on the formation energy.", "The hull is built from a list of measured and predicted phases of these elements, in the same method. Most of those were relaxed by a learned potential and then loosely by DFT, which in a few left the potential's cell as it was.", "In our tests the cohesive energies of 22 transition metals missed by 0.4 eV per atom on average, and a compound carries its elements' errors in proportion.", "The states at the Fermi level are averaged over about 0.1 eV.", "A label such as Ba1 counts that element's sites, in the structure's order.", "The formation energy is relative to bcc Ba, fcc Ir, fcc Pd (ferromagnetic in r²SCAN, unlike the real metal; the moments lower that metal by about 10 meV per Pd atom) and fcc Au.", "Our list of phases has no other structure of this formula, so none was compared."], "values": {"formation_energy_eV_per_atom": -0.472, "energy_above_hull_meV_per_atom": 0, "cohesive_energy_eV_per_atom": 3.34, "band_gap_eV": 0.0, "states_at_fermi_level_per_eV_per_atom": 0.48, "unenhanced_sommerfeld_coefficient_mJ_per_K2_per_mol_of_atoms": 1.12, "density_g_per_cm3": 5.4, "volume_Å3_per_atom": 45.9, "magnetic_order": "none", "formation_energy_with_spin_orbit_eV_per_atom": -0.456, "band_gap_with_spin_orbit_eV": 0.0, "states_at_fermi_level_with_spin_orbit_per_eV_per_atom": 0.48, "dimensions_of_bonding": 3, "is_polar": false, "nearest_neighbours_Å": {"Ba–Ir": 3.05, "Ba–Pd": 3.16, "Ba–Au": 3.26}, "neighbours": {"Ba1": "1 Ir at 3.05 Å and 2 Au at 3.30 Å", "Ba2": "1 Pd at 3.16 Å and 2 Au at 3.26 Å", "Ba3": "1 Ir at 3.08 Å, 1 Pd at 3.22 Å and 1 Au at 3.35 Å", "Ir": "6 Ba (2 at 3.05 and 4 at 3.08 Å) [octahedron, angles 85 to 95°]", "Pd": "6 Ba (2 at 3.16 and 4 at 3.22 Å) [octahedron, angles 81 to 99°]", "Au": "6 Ba (2 at 3.26, 2 at 3.30 and 2 at 3.35 Å) [octahedron, angles 86 to 92°]"}, "lowest_mixture_of_other_formulas": [{"formula": "Ba4Ir", "space_group": "Cmmm", "share_of_atoms": 0.417, "formation_energy_eV_per_atom": -0.211, "structure_is_from": "OQMD"}, {"formula": "BaAu", "space_group": "Pnma", "share_of_atoms": 0.333, "formation_energy_eV_per_atom": -0.789, "structure_is_from": "the Materials Project"}, {"formula": "Ba2Pd", "space_group": "R3m", "share_of_atoms": 0.25, "formation_energy_eV_per_atom": -0.452, "structure_is_from": "OQMD"}], "energy_above_that_mixture_meV_per_atom": -8}, "structure": {"cell": {"a": 7.6, "b": 9.44, "c": 7.677, "beta": 90.55}, "sites": [["Ba", "2m", 0.2707, 0, 0.2963], ["Ba", "2n", 0.2807, 0.5, 0.3064], ["Ba", "4o", 0.2035, 0.2401, 0.8199], ["Ir", "1a", 0, 0, 0], ["Pd", "1b", 0, 0.5, 0], ["Au", "2l", 0.5, 0.2477, 0.5]], "relaxed_in": "r²SCAN", "before_relaxation": {"source": "a calculated one from the Alexandria database", "space_group": "P2/m", "cell": {"a": 7.587, "b": 9.483, "c": 7.787, "beta": 90.5}, "sites": [["Ba", "2m", 0.2555, 0, 0.3112], ["Ba", "2n", 0.2654, 0.5, 0.3201], ["Ba", "4o", 0.2186, 0.2409, 0.8326], ["Ir", "1a", 0, 0, 0], ["Pd", "1b", 0, 0.5, 0], ["Au", "2l", 0.5, 0.2478, 0.5]]}}, "notes_on_the_results": {"notes": ["No lower state came from starting with parallel spins."]}, "run_times": {"relaxation_and_ground_state": ["The learned potential PET-MAD, first guess at the structure, which DFT may not use (12 atoms): 16 s on 4 vCPUs (AMD EPYC).", "Our DFT code, r²SCAN single point, 2 runs (12 atoms): 23 s (72 k-points, light settings) and 46 s (3×3×3 k-mesh, spin-polarised) on 4 vCPUs (AMD EPYC).", "Our DFT code, r²SCAN single point, 2 runs (12 atoms, 72 k-points, spin-polarised, light settings): 11 to 18 s each on 16 vCPUs (AMD EPYC).", "Our DFT code, r²SCAN relaxation, 3 runs (12 atoms): from 20 s (160 k-points, 2 steps) to 38 s (72 k-points, 8 steps) on 16 vCPUs (AMD EPYC), summing to 83 s.", "Our DFT code, r²SCAN single point with band energies (12 atoms, 90 k-points, bands at 138 k-points): 35 s on 16 vCPUs (AMD EPYC).", "Our DFT code, r²SCAN single point with density of states (12 atoms, 32 k-points, 256-point k-mesh for the density of states): 19 s on 16 vCPUs (AMD EPYC).", "Our DFT code, r²SCAN+SOC single point with density of states (12 atoms, 32 k-points, 256-point k-mesh for the density of states): 71 s on 16 vCPUs (AMD EPYC).", "Together these used 69 vCPU-minutes."]}}